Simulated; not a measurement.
{"material": "amorphous P₀.₇Al₀.₃O₂.₂ on GaSb", "family": "amorphous insulators on silicon, germanium and other cubic channels", "design": {"channel": "GaSb", "host": "P", "guest": "Al", "share": 0.3, "nitrogen": 0}, "what": "one cell of amorphous P₀.₇Al₀.₃O₂.₂", "formula": "Al11O79P25", "method": "Quenched from the melt with the learned potential PET-MAD, which also gave the vibrations, and relaxed with its cell in r²SCAN (our DFT code). The gap with vibrations is from one snapshot, so its difference from the gap at rest is noisy. A gap is at Γ. It passes over one filled level for every 20 anions, and up to as many empty ones that are spread over fewer than ten atoms. The optical permittivity is from r²SCAN in VASP.", "check_against_measurements": {"summary": "This method failed its check, against internal photoemission from one group on 12 channels and photoemission from seven groups on silicon. Between channels, a change in the insulator's conduction edge over the channel's valence edge was 0.68 eV off (root mean square), where 0.5 was allowed and predicting no change gives 0.70. A change of insulator was 0.69 eV off for electrons, against 0.64, and 0.87 for holes, against 0.92. Without silica, both were about twice as far off as predicting no change. Against internal photoemission, the conduction edges of insulators other than silica lay 0.5 eV too low on silicon, on average, and 0.5 eV too high on germanium. Barriers for holes were 0.7 eV too high on average, and Al₂O₃'s and HfO₂'s on silicon 0.9 to 2.3 eV too high. Nine of the alloy channels weren't compared, SiGe among them. The channel's gap, which the barrier for electrons subtracts, is unchecked, as are the density, the permittivity and the bonds.", "properties": {}}, "caveats": ["By our own rule, a cell is partly crystallised if its cations' strongest Bragg peak is over half a perfect crystal's. Glassy ones have 0.15 to 0.4 of it, and some lie between.", "The hybrid's gaps of these glasses can miss those of real films by about 2 eV either way. Silica's is 9.9 eV against a measured 8.9 (Afanas'ev and Stesmans, 2000)."], "quench_ps": 13.8, "partly_crystallised": false, "density_g_cm3": 2.073, "optical_permittivity_zz": 2.02, "gap_ev": {"r2scan": 4.585, "hse06": 5.738, "dielectric_dependent_pbe0": 9.175, "dielectric_dependent_pbe0_with_vibrations": 8.541}, "cations": {"Al": {"anions_around": 4.273, "median_bond_angstrom": 1.767}, "P": {"anions_around": 4.0, "median_bond_angstrom": 1.538}}, "largest_force_left_ev_angstrom": 0.039, "structure_from_learned_potential": {"lattice_angstrom": [[12.39, 0.0, 0.0], [0.0, 12.39, 0.0], [0.0, 0.0, 12.39]], "sites_fractional": [["O", 0.7706, 0.5142, 0.9466], ["Al", 0.2829, 0.2035, 0.0231], ["Al", 0.9839, 0.8688, 0.9832], ["Al", 0.1833, 0.7112, 0.4841], ["P", 0.7781, 0.4064, 0.8752], ["O", 0.9915, 0.2286, 0.9613], ["O", 0.3724, 0.1938, 0.5844], ["O", 0.6662, 0.0649, 0.7202], ["P", 0.5702, 0.6534, 0.7181], ["O", 0.2841, 0.7936, 0.1017], ["O", 0.1055, 0.8192, 0.0222], ["O", 0.7864, 0.3128, 0.9551], ["P", 0.6004, 0.762, 0.5135], ["O", 0.6728, 0.984, 0.306], ["O", 0.8665, 0.9997, 0.2438], ["O", 0.1563, 0.6053, 0.5731], ["O", 0.5734, 0.1897, 0.5916], ["O", 0.876, 0.4188, 0.8059], ["O", 0.5187, 0.7531, 0.4139], ["Al", 0.5426, 0.3899, 0.7695], ["O", 0.0667, 0.972, 0.6753], ["P", 0.4846, 0.6282, 0.0492], ["Al", 0.7717, 0.9876, 0.7766], ["P", 0.4748, 0.2722, 0.5568], ["O", 0.9378, 0.6954, 0.2194], ["O", 0.615, 0.8693, 0.5588], ["O", 0.436, 0.5068, 0.055], ["O", 0.5144, 0.7414, 0.7788], ["O", 0.1112, 0.4419, 0.0703], ["Al", 0.0135, 0.4286, 0.769], ["O", 0.7601, 0.8202, 0.2228], ["P", 0.7548, 0.9365, 0.2225], ["P", 0.8047, 0.7375, 0.7262], ["O", 0.8908, 0.0553, 0.7491], ["O", 0.8401, 0.8598, 0.4592], ["O", 0.3957, 0.871, 0.5153], ["O", 0.8449, 0.7149, 0.6068], ["P", 0.4431, 0.004, 0.0011], ["O", 0.7457, 0.9921, 0.9167], ["P", 0.703, 0.5401, 0.0533], ["O", 0.5487, 0.6739, 0.5915], ["P", 0.8948, 0.6731, 0.1097], ["O", 0.2895, 0.4699, 0.9194], ["P", 0.3873, 0.4214, 0.9736], ["P", 0.0983, 0.4974, 0.5436], ["O", 0.2863, 0.1429, 0.7662], ["O", 0.2254, 0.1762, 0.1538], ["O", 0.7657, 0.854, 0.7335], ["O", 0.2592, 0.7823, 0.8976], ["P", 0.0105, 0.4735, 0.1315], ["P", 0.1696, 0.0653, 0.1472], ["O", 0.5676, 0.0366, 0.994], ["O", 0.0773, 0.5115, 0.8549], ["O", 0.6799, 0.3997, 0.8051], ["O", 0.9418, 0.9829, 0.0585], ["O", 0.9818, 0.916, 0.8533], ["P", 0.3493, 0.1076, 0.6751], ["O", 0.6774, 0.4484, 0.121], ["O", 0.0481, 0.0806, 0.2013], ["O", 0.4314, 0.6845, 0.9555], ["O", 0.298, 0.01, 0.6091], ["O", 0.8754, 0.1627, 0.13], ["O", 0.8845, 0.6582, 0.4202], ["O", 0.9595, 0.5729, 0.0619], ["O", 0.8809, 0.6968, 0.8054], ["O", 0.0281, 0.5118, 0.2442], ["O", 0.5361, 0.5401, 0.7391], ["O", 0.0713, 0.097, 0.8351], ["P", 0.3981, 0.7917, 0.4144], ["P", 0.6657, 0.9516, 0.0008], ["P", 0.0046, 0.0059, 0.7693], ["O", 0.468, 0.0642, 0.7057], ["O", 0.7468, 0.1509, 0.403], ["O", 0.7741, 0.63, 0.1108], ["O", 0.48, 0.3604, 0.6418], ["O", 0.2076, 0.8298, 0.5663], ["O", 0.9268, 0.3836, 0.1249], ["Al", 0.326, 0.8923, 0.188], ["P", 0.2108, 0.7586, 0.0085], ["P", 0.5729, 0.14, 0.7092], ["O", 0.3805, 0.8551, 0.3134], ["O", 0.1635, 0.0325, 0.0324], ["O", 0.7173, 0.9919, 0.1131], ["O", 0.6325, 0.8388, 0.9995], ["O", 0.6058, 0.6035, 0.0024], ["O", 0.6956, 0.6633, 0.73], ["O", 0.4869, 0.6753, 0.1568], ["O", 0.35, 0.844, 0.7156], ["O", 0.1031, 0.7139, 0.3746], ["O", 0.0295, 0.5161, 0.4432], ["O", 0.18, 0.4095, 0.5229], ["O", 0.8972, 0.7646, 0.0298], ["P", 0.8273, 0.745, 0.4813], ["Al", 0.3974, 0.7912, 0.8561], ["Al", 0.0027, 0.6233, 0.3406], ["P", 0.3069, 0.8824, 0.6108], ["O", 0.021, 0.467, 0.6355], ["O", 0.358, 0.3236, 0.0413], ["O", 0.4789, 0.2956, 0.4428], ["O", 0.4707, 0.3944, 0.8895], ["O", 0.7011, 0.7047, 0.4661], ["O", 0.1895, 0.6391, 0.0232], ["O", 0.4259, 0.9625, 0.1157], ["P", 0.9339, 0.0583, 0.1523], ["Al", 0.8901, 0.2748, 0.0442], ["O", 0.2231, 0.9843, 0.2239], ["O", 0.186, 0.2375, 0.927], ["Al", 0.1628, 0.518, 0.9586], ["O", 0.5597, 0.2297, 0.7878], ["P", 0.6564, 0.076, 0.4025], ["P", 0.0777, 0.216, 0.8744], ["O", 0.0576, 0.2912, 0.7805], ["O", 0.3226, 0.7002, 0.4355], ["O", 0.3831, 0.1086, 0.9837], ["O", 0.4259, 0.9209, 0.9138]]}, "structure_after_r2scan": {"lattice_angstrom": [[12.665, -0.158, -0.352], [-0.158, 12.113, 0.132], [-0.352, 0.132, 12.205]], "sites_fractional": [["O", 0.7545, 0.5164, 0.9305], ["Al", 0.282, 0.2033, 0.0025], ["Al", 0.0039, 0.8883, 0.0044], ["Al", 0.1955, 0.6847, 0.4692], ["P", 0.7804, 0.4142, 0.8569], ["O", 0.9992, 0.2112, 0.962], ["O", 0.3697, 0.1967, 0.5603], ["O", 0.634, 0.0579, 0.7499], ["P", 0.5751, 0.6634, 0.7321], ["O", 0.2479, 0.7861, 0.1062], ["O", 0.0937, 0.7885, 0.9691], ["O", 0.8033, 0.3168, 0.9359], ["P", 0.6153, 0.7577, 0.5003], ["O", 0.708, 0.9911, 0.3619], ["O", 0.8749, 0.0235, 0.272], ["O", 0.1517, 0.5778, 0.5484], ["O", 0.5641, 0.1881, 0.5997], ["O", 0.8731, 0.4511, 0.7937], ["O", 0.5286, 0.7457, 0.407], ["Al", 0.5425, 0.3883, 0.7679], ["O", 0.9819, 0.9599, 0.6728], ["P", 0.4877, 0.6304, 0.0494], ["Al", 0.7502, 0.0077, 0.8155], ["P", 0.4759, 0.2762, 0.549], ["O", 0.9282, 0.6438, 0.2301], ["O", 0.6357, 0.8829, 0.5221], ["O", 0.4302, 0.51, 0.0521], ["O", 0.5172, 0.7552, 0.7769], ["O", 0.106, 0.4408, 0.0078], ["Al", 0.0026, 0.4441, 0.7391], ["O", 0.7789, 0.8314, 0.2586], ["P", 0.7684, 0.9499, 0.2571], ["P", 0.7952, 0.7569, 0.7667], ["O", 0.8603, 0.0822, 0.7765], ["O", 0.8289, 0.8854, 0.4922], ["O", 0.4112, 0.8538, 0.516], ["O", 0.8276, 0.7396, 0.6408], ["P", 0.4396, 0.0044, 0.0027], ["O", 0.7301, 0.0188, 0.9564], ["P", 0.7069, 0.5407, 0.0447], ["O", 0.5735, 0.6954, 0.5981], ["P", 0.9036, 0.6668, 0.1102], ["O", 0.3004, 0.4639, 0.8895], ["P", 0.3927, 0.4237, 0.962], ["P", 0.0819, 0.4699, 0.5185], ["O", 0.258, 0.1401, 0.7238], ["O", 0.2146, 0.1555, 0.118], ["O", 0.7467, 0.8702, 0.7659], ["O", 0.2732, 0.8104, 0.9015], ["P", 0.0338, 0.4783, 0.0929], ["P", 0.1549, 0.05, 0.1474], ["O", 0.5571, 0.0494, 0.033], ["O", 0.0928, 0.5323, 0.7977], ["O", 0.6829, 0.3931, 0.7826], ["O", 0.9215, 0.9838, 0.0823], ["O", 0.9568, 0.9393, 0.8774], ["P", 0.3351, 0.1094, 0.6487], ["O", 0.6984, 0.4475, 0.1202], ["O", 0.0519, 0.0872, 0.21], ["O", 0.4374, 0.6913, 0.9517], ["O", 0.3008, 0.0023, 0.5771], ["O", 0.8815, 0.1776, 0.1368], ["O", 0.9244, 0.7055, 0.4659], ["O", 0.9664, 0.5818, 0.0418], ["O", 0.8758, 0.7194, 0.8457], ["O", 0.0911, 0.5169, 0.1961], ["O", 0.5361, 0.548, 0.7379], ["O", 0.0583, 0.1028, 0.8057], ["P", 0.404, 0.7752, 0.4131], ["P", 0.6567, 0.9691, 0.0397], ["P", 0.964, 0.0147, 0.7753], ["O", 0.4449, 0.0683, 0.7056], ["O", 0.7427, 0.0618, 0.5567], ["O", 0.7823, 0.6409, 0.0832], ["O", 0.4761, 0.3643, 0.6362], ["O", 0.2204, 0.8129, 0.5448], ["O", 0.9501, 0.3881, 0.11], ["Al", 0.3111, 0.8817, 0.187], ["P", 0.207, 0.7555, 0.9891], ["P", 0.5517, 0.1403, 0.7196], ["O", 0.3785, 0.8405, 0.3111], ["O", 0.116, 0.9851, 0.049], ["O", 0.706, 0.0098, 0.1599], ["O", 0.6318, 0.8515, 0.0384], ["O", 0.6033, 0.602, 0.0052], ["O", 0.6957, 0.6699, 0.7637], ["O", 0.492, 0.6766, 0.1586], ["O", 0.3488, 0.8458, 0.7107], ["O", 0.1329, 0.7, 0.3443], ["O", 0.0233, 0.4981, 0.4058], ["O", 0.1465, 0.3708, 0.5209], ["O", 0.9239, 0.7819, 0.0715], ["P", 0.8394, 0.7563, 0.5168], ["Al", 0.4027, 0.8017, 0.8551], ["Al", 0.045, 0.5967, 0.306], ["P", 0.3136, 0.8742, 0.5965], ["O", 0.9906, 0.4647, 0.5995], ["O", 0.3604, 0.3213, 0.0277], ["O", 0.4912, 0.3045, 0.4356], ["O", 0.4864, 0.4056, 0.8941], ["O", 0.72, 0.711, 0.4663], ["O", 0.2147, 0.6311, 0.9869], ["O", 0.4038, 0.9491, 0.1073], ["P", 0.9327, 0.0696, 0.1666], ["Al", 0.9038, 0.2768, 0.0319], ["O", 0.2211, 0.9803, 0.2293], ["O", 0.183, 0.2317, 0.9032], ["Al", 0.1752, 0.5197, 0.9075], ["O", 0.5404, 0.2321, 0.7969], ["P", 0.7341, 0.9674, 0.4879], ["P", 0.0681, 0.2174, 0.8622], ["O", 0.0332, 0.3054, 0.7812], ["O", 0.3398, 0.6748, 0.4389], ["O", 0.3735, 0.1035, 0.9716], ["O", 0.4511, 0.9303, 0.9068]]}, "run_times": ["r²SCAN and HSE06 on the channel's crystal in our DFT code (8 atoms): 64 s on 16 vCPUs (AMD EPYC).", "melt, quench and vibrations of the glass with PET-MAD, 6 runs (115 atoms): 2,138 to 3,183 s each on 4 vCPUs (AMD EPYC).", "r²SCAN relaxation of the glass in our DFT code, 6 runs (115 atoms): 130 to 1,609 s each on 16 vCPUs (AMD EPYC, Intel Xeon).", "levels of the glass in our DFT code, once with HSE06 and twice with dielectric-dependent PBE0, 6 runs (115 atoms): 221 to 770 s each on 16 vCPUs (AMD EPYC, Intel Xeon).", "melt and quench of the insulator on the channel with PET-MAD, 10 runs (273 atoms): 757 to 1,792 s each on 16 vCPUs (AMD EPYC, Intel Xeon).", "r²SCAN relaxation of the stack in our DFT code, 10 runs (273 atoms): 435 to 1,713 s each on 16 vCPUs (AMD EPYC, Intel Xeon)."]}